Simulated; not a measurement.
{"formula": "Ba6PtIn2O", "space_group": "Fm-3m", "property": "optical response and colour of a metal", "method": {"name": "r²SCAN", "program": "dft", "known_error": "In our tests on 21 metals, its reflectance near 633 nm missed the measured one by 4 percentage points in the median, but by 19 to 28 in copper, TiN and AuAl₂, and in an earlier test by 38 in VN."}, "notes": ["The spectrum is that of independent particles, without local fields or spin–orbit coupling. The free electrons' damping isn't calculated, but taken as 0.1 eV. The transitions between bands are smeared by 0.1 eV, and their lifetimes, which would smooth peaks and dips, are left out.", "A reflectance is a flat surface's at normal incidence, and the colour is that of its mirror reflection in daylight. They and ε are means over polarisations. The film is free-standing and has that mean ε, and the sunlight is AM1.5G. The sphere is far smaller than the wavelength, and a value for a range is a mean over photon energy. The dip is the lowest clear local minimum from 390 to 750 nm, and its place is only rough.", "These are the figures of the magnetic order that is given, and can change much with that order. The plasma energy and colour can be far off if the moments are false.", "The lowest plasmon is taken as the first energy at which ε₁ rises through zero with an ε₂ under 2, or under 5 if that zero is sharp. The strongest peak of energy loss can lie far higher. Over 8 eV ε₁ often grazes zero, so the plasmon can be many eV wide, and another zero could have counted. Its energy hasn't been tested against measurement."], "caution": "The crystal's structure or ground state is in some doubt; see the notes after the results.", "structure": {"cell": {"a": 11.55}, "sites": [["Ba", "24e", 0.263, 0, 0], ["Pt", "4a", 0, 0, 0], ["In", "8c", 0.25, 0.25, 0.25], ["O", "4b", 0.5, 0.5, 0.5]], "relaxed_in": "r²SCAN", "starting_structure": "a calculated one from the Alexandria database"}, "values": {"unscreened_plasma_energy_of_free_electrons_eV": 2.07, "lowest_plasmon_eV": 8.55, "interband_onset_eV": null, "reflectance_percent": {"450 nm": 31, "550 nm": 32, "633 nm": 34, "650 nm": 35}, "permittivity_at_633_nm": {"ε1": 0.83, "ε2": 7.0}, "dip_in_reflectance": {"wavelength_nm": 410, "reflectance_percent": 26}, "interband_ε2": {"0.5 eV": 44, "0.75 eV": 24, "1 eV": 17, "1.25 eV": 11, "1.5 eV": 9.2, "2 eV": 6.8, "3 eV": 5.6, "5 eV": 3.0}, "colour_CIELAB": {"L*": 63, "a*": 2, "b*": 3, "C*": 3}, "sunlight_absorbed_by_an_opaque_piece_percent": 57, "daylight_through_a_10_nm_film_percent": 52, "absorption_of_a_small_sphere_in_water_um2_per_um3": {"400 to 700 nm": 24, "700 to 1350 nm": 13}, "mean_interband_ε2_from_800_to_2500_nm": 19}, "ground_state": {"method": "r²SCAN", "program": "dft", "energy_above_hull_meV_per_atom": 86, "magnetic_order": "ferromagnetic"}, "notes_on_the_results": {"notes": ["The mean ε₁ first rises through zero at 1.77 eV, but with an ε₂ of 7.9 that is too damped to count as a plasmon. The lowest zero that is sharp, or has little loss, is the plasmon at 8.55 eV.", "Up to 8 eV, the mean ε₂ of the transitions between bands has a local peak of 8.6 at 3.3 eV. It is already over 1 at 0.3 eV, the lowest energy that is looked at, so no onset is given. A clear window, in which it stays under 1 just above the plasmon, is looked for only where the plasmon lies under 5 eV.", "Between 0.5 and 5 eV, a small sphere of it in water absorbs with its most prominent peak at 4.76 eV, where its cross-section for each volume is 129 μm² per μm³ and ε is −2.1 + 3.4i. The sphere's plasmon needs ε₁ near −3.5 and a small ε₂.", "The remaining notes are on the crystal's structure and ground state.", "DFT often gives a metal weak moments that the real one lacks, so this one's may not be real."]}, "run_times": {"this_property": ["r²SCAN single point with independent-particle optics (10 atoms, 6×6×6 k-mesh, 192 bands, k·p interpolation between the k-points, spin-polarised): 2.8 min on 4 vCPUs (Intel Xeon)."]}}